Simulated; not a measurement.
{"formula": "C10H8FNO2S", "space_group": "P-1", "property": "electric field gradients and quadrupole couplings", "method": {"name": "r²SCAN+rVV10", "program": "dft", "known_error": "In our tests on 74 crystals, 83 quadrupole couplings of various elements lay typically 10% from the measured ones, and within 25% four times in five, though small ones can be far off."}, "notes": ["The gradients are for atoms at rest. Vzz is the tensor's principal value of largest size. A coupling is the size of eQVzz/h, for the isotope's tabulated quadrupole moment Q (Stone, IAEA, INDC(NDS)-0833, 2021). A site's number counts its element's sites in the structure's order.", "Our tests had no ²H, and no ¹⁴N in a molecule. Where water or a CH₃, NH₃ or NH₄ group turns, a measured coupling is an average, and can be far smaller.", "The remaining notes are on the crystal's structure and ground state.", "In a crystal of molecules, the gap in r²SCAN+rVV10 was typically 35 to 45% narrower than by G₀W₀ in our tests."], "structure": {"cell": {"a": 7.183, "b": 8.344, "c": 8.449, "alpha": 73.09, "beta": 81.44, "gamma": 72.94}, "sites": [["C", "2i", 0.0483, 0.2818, 0.355], ["C", "2i", 0.0741, 0.1748, 0.5193], ["C", "2i", 0.0928, 0.5374, 0.6699], ["C", "2i", 0.1464, 0.6702, 0.7221], ["C", "2i", 0.242, 0.0392, 0.0494], ["C", "2i", 0.2718, 0.8749, 0.0272], ["C", "2i", 0.3093, 0.054, 0.1891], ["C", "2i", 0.3637, 0.7286, 0.145], ["C", "2i", 0.4038, 0.909, 0.3077], ["C", "2i", 0.429, 0.7457, 0.2849], ["H", "2i", 0.0483, 0.4302, 0.7588], ["H", "2i", 0.1373, 0.6553, 0.8543], ["H", "2i", 0.1715, 0.1535, 0.9576], ["H", "2i", 0.2245, 0.8646, 0.9157], ["H", "2i", 0.257, 0.7295, 0.648], ["H", "2i", 0.3868, 0.6005, 0.1273], ["H", "2i", 0.4583, 0.9231, 0.4143], ["H", "2i", 0.5009, 0.6318, 0.3764], ["O", "2i", 0.2165, 0.3919, 0.0679], ["O", "2i", 0.4224, 0.2624, 0.3109], ["N", "2i", 0.1028, 0.0885, 0.6524], ["S", "2i", 0.2682, 0.2606, 0.2205], ["F", "2i", 0.1841, 0.4966, 0.5283]], "relaxed_in": "r²SCAN+rVV10", "starting_structure": "a measured one from the Crystallography Open Database"}, "values": {"sites": {"C1": {"Vzz_1e21_V_per_m2": -3.22, "asymmetry": 0.24}, "C2": {"Vzz_1e21_V_per_m2": -3.17, "asymmetry": 0.12}, "C3": {"Vzz_1e21_V_per_m2": 4.9, "asymmetry": 0.5}, "C4": {"Vzz_1e21_V_per_m2": 2.49, "asymmetry": 0.54}, "C5": {"Vzz_1e21_V_per_m2": 3.2, "asymmetry": 0.23}, "C6": {"Vzz_1e21_V_per_m2": 3.19, "asymmetry": 0.1}, "C7": {"Vzz_1e21_V_per_m2": -2.21, "asymmetry": 0.29}, "C8": {"Vzz_1e21_V_per_m2": 3.61, "asymmetry": 0.02}, "C9": {"Vzz_1e21_V_per_m2": 3.15, "asymmetry": 0.26}, "C10": {"Vzz_1e21_V_per_m2": 3.08, "asymmetry": 0.07}, "H1": {"Vzz_1e21_V_per_m2": 2.79, "asymmetry": 0.11, "isotope": "2H", "quadrupole_coupling_size_MHz": 0.193, "highest_NQR_line_MHz": 0.15}, "H2": {"Vzz_1e21_V_per_m2": 2.84, "asymmetry": 0.05, "isotope": "2H", "quadrupole_coupling_size_MHz": 0.197, "highest_NQR_line_MHz": 0.15}, "H3": {"Vzz_1e21_V_per_m2": 2.91, "asymmetry": 0.05, "isotope": "2H", "quadrupole_coupling_size_MHz": 0.201, "highest_NQR_line_MHz": 0.153}, "H4": {"Vzz_1e21_V_per_m2": 2.87, "asymmetry": 0.05, "isotope": "2H", "quadrupole_coupling_size_MHz": 0.199, "highest_NQR_line_MHz": 0.151}, "H5": {"Vzz_1e21_V_per_m2": 2.84, "asymmetry": 0.04, "isotope": "2H", "quadrupole_coupling_size_MHz": 0.196, "highest_NQR_line_MHz": 0.149}, "H6": {"Vzz_1e21_V_per_m2": 2.84, "asymmetry": 0.05, "isotope": "2H", "quadrupole_coupling_size_MHz": 0.196, "highest_NQR_line_MHz": 0.15}, "H7": {"Vzz_1e21_V_per_m2": 2.85, "asymmetry": 0.06, "isotope": "2H", "quadrupole_coupling_size_MHz": 0.197, "highest_NQR_line_MHz": 0.15}, "H8": {"Vzz_1e21_V_per_m2": 2.9, "asymmetry": 0.05, "isotope": "2H", "quadrupole_coupling_size_MHz": 0.2, "highest_NQR_line_MHz": 0.153}, "O1": {"Vzz_1e21_V_per_m2": 11.8, "asymmetry": 0.14, "isotope": "17O", "quadrupole_coupling_size_MHz": 7.31, "highest_NQR_line_MHz": 2.19}, "O2": {"Vzz_1e21_V_per_m2": 11.9, "asymmetry": 0.2, "isotope": "17O", "quadrupole_coupling_size_MHz": 7.35, "highest_NQR_line_MHz": 2.19}, "N": {"Vzz_1e21_V_per_m2": -8.23, "asymmetry": 0.25, "Vzz_axis": "towards a neighbouring C", "isotope": "14N", "quadrupole_coupling_size_MHz": 4.07, "highest_NQR_line_MHz": 3.31}, "S": {"Vzz_1e21_V_per_m2": 2.4, "asymmetry": 0.74, "isotope": "33S", "quadrupole_coupling_size_MHz": 4.03, "highest_NQR_line_MHz": 2.19}, "F": {"Vzz_1e21_V_per_m2": 29.2, "asymmetry": 0.05}}}, "ground_state": {"method": "r²SCAN+rVV10", "program": "dft", "energy_above_hull_meV_per_atom": 372, "magnetic_order": "none"}, "notes_on_the_results": {"notes": ["By Löwdin's projections, N's p orbital along the axis of Vzz holds 1.49 electrons, and the two across it 1.10 each on average. These counts move charge from anions to cations, so they compare only between sites with like neighbours, and to about 0.03 electron. In our tests such counts followed large changes of a gradient, but not always those of about 10%."]}, "run_times": {"this_property": ["r²SCAN+rVV10 single point with electric field gradients (46 atoms, 96 k-points): 16 s on 16 vCPUs (AMD EPYC).", "r²SCAN+rVV10 single point (46 atoms, 96 k-points): 29 s on 16 vCPUs (AMD EPYC).", "Together these used 12 vCPU-minutes."]}}